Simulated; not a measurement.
{"material": "amorphous Al₅₀Zr₃₅Ba₁₅ oxide", "family": "optical oxide films and glasses", "design": {"base": "Al", "second": "Zr", "second_percent": 35, "third": "Ba", "third_percent": 15, "fourth": null, "fourth_percent": 0}, "nominal_atomic_percent": {"Al": 19.23, "Ba": 5.77, "O": 61.54, "Zr": 13.46}, "method": "One cell of this glass, which learned potentials quenched from the melt and DFT then relaxed. One cell's values scatter about the glass's. Springs kept the hot anions from pairing. So fast a quench leaves more disorder than a real glass has, and the composition may really crystallise or unmix. VASP then calculated the cells in r²SCAN+rVV10 at one k-point, without spin. A cell counts as relaxed if no force is over 0.15 eV/Å. A learned potential proposes how the ions follow a strain or a field, and directions in which it slides are pinned. That can leave one cell's modulus a fifth too high. The moduli are Voigt's averages, an upper bound. Neighbours are counted within 1.32 times the cation's usual distance to its three nearest anions, and their means are over the cations. The mean bond length averages each kind of bond's median. The formation energy is from the elements' crystals and molecules, whose runs had their own cutoff and k-meshes, with no correction. The electrons' responses are plain r²SCAN's. The spectrum is of independent electrons on a finer mesh, with the empty bands raised by HSE06's shift. Tauc's line is fitted where α is 30,000 to 200,000 per cm, and no gap is given where it ends well below the cells' lowest transitions. The index is at 633 nm, from ε∞ in a finite field, with that spectrum's dispersion.", "check_against_measurements": {"summary": "Against measurements on dense films and bulk glasses of oxides and oxynitrides, this method's mean error, and its root-mean-square error in a change, were: density 1% low and 5% (45 cases); Young's modulus 18% low and 21% (29 cases); index 1% high and 3% (34 cases); dielectric constant κ 3% low and 37% (76 cases); Tauc gap 13% low and 23% (31 cases, and 1 with no value). Over amorphous materials of all sorts, they were 1% high and 2% for 50 bond lengths, and 1% high and 13% for 53 coordination numbers. No formation energy or thermal conductivity was compared.", "properties": {"density": {"bar": "met", "least_change_taken_as_resolved": "12%"}, "Young's modulus": {"bar": "missed, with an error in a change of 21% (23% among films), against a bar of 11% and 64% for predicting no change", "least_change_taken_as_resolved": "26%"}, "refractive index": {"bar": "missed, with an error in a change of 4.1% among films, against a bar of 3.5% and 19% for predicting no change", "least_change_taken_as_resolved": "7%"}, "dielectric constant κ": {"bar": "missed, with an error in a change of 37% (45% among films), against a bar of 15% and 90% for predicting no change", "least_change_taken_as_resolved": "57%"}, "Tauc gap": {"bar": "missed, with an error in a change of 23%, against a bar of 9% and 39% for predicting no change", "least_change_taken_as_resolved": "26%"}, "mean bond length": {"bar": "missed, with an error in a change of 2.7% among films, against a bar of 2% and 22% for predicting no change", "least_change_taken_as_resolved": "4%"}, "mean coordination number": {"bar": "missed, with an error in a change of 13% (15% among films), against a bar of 10% and 69% for predicting no change", "least_change_taken_as_resolved": "17%"}}}, "known_limit": "In the comparison with measurements, five of nine films with much La or Zr had a calculated κ of 1.6 to 1.8 times the measured one, though two of LaLuO₃ had a third too little. So a rise in κ that comes from adding either may not be real.", "atoms_in_the_cell": {"Al": 20, "Ba": 6, "O": 64, "Zr": 14}, "density_g_per_cm3": 4.434, "youngs_modulus_gpa": 113.594, "mean_coordination": 5.725, "mean_bond_length_angstrom": 2.191, "formation_energy_ev_per_atom": -3.409, "static_dielectric_constant": 15.418, "refractive_index": 1.881, "tauc_gap_ev": 5.617, "bulk_modulus_gpa": 101.785, "shear_modulus_gpa": 43.224, "electronic_dielectric_constant": 3.447, "hse06_gap_between_levels_at_gamma_ev": 5.235, "failures": [], "structure_from_the_learned_potential": {"cubic_cell_side_angstrom": 11.114, "positions_angstrom": {"Al": [[0.22, 2.076, 3.452], [6.083, 10.748, 8.274], [5.047, 2.734, 10.833], [8.764, 4.761, 7.807], [7.059, 8.946, 3.809], [8.315, 2.643, 10.158], [1.735, 8.542, 3.494], [3.9, 9.09, 9.634], [6.086, 6.06, 2.83], [9.177, 10.94, 9.635], [0.663, 5.952, 7.935], [3.385, 4.712, 1.613], [2.183, 6.534, 10.329], [2.979, 0.743, 9.97], [1.88, 6.584, 5.176], [8.757, 4.591, 1.673], [2.725, 1.175, 5.539], [4.148, 10.342, 3.862], [6.581, 3.137, 2.874], [11.018, 0.32, 6.919]], "Ba": [[5.522, 7.272, 6.622], [6.133, 0.052, 1.102], [0.315, 3.084, 10.665], [6.207, 5.88, 10.409], [9.531, 6.206, 4.443], [0.718, 9.97, 0.487]], "O": [[2.277, 5.735, 8.787], [3.913, 0.385, 2.575], [3.761, 10.787, 5.493], [8.426, 8.813, 4.95], [3.532, 8.807, 3.347], [0.715, 5.73, 6.151], [3.891, 9.734, 0.307], [1.625, 0.24, 6.74], [3.007, 3.864, 3.11], [7.049, 5.219, 7.94], [7.804, 10.962, 8.583], [0.717, 4.049, 8.127], [3.567, 8.376, 7.882], [2.555, 10.268, 9.226], [8.587, 3.18, 8.516], [4.648, 3.897, 9.442], [9.884, 1.076, 3.57], [4.62, 6.006, 1.761], [5.894, 10.224, 3.964], [4.357, 1.997, 4.994], [10.342, 1.833, 6.42], [5.526, 1.173, 7.573], [0.742, 2.419, 1.879], [0.635, 7.856, 8.016], [7.033, 2.676, 6.089], [10.414, 10.148, 5.859], [7.606, 5.995, 1.857], [6.853, 1.676, 3.75], [4.592, 1.078, 10.486], [9.314, 1.257, 10.57], [6.401, 9.978, 6.65], [3.546, 3.235, 0.684], [1.071, 6.784, 3.605], [9.994, 7.77, 1.917], [4.644, 4.045, 6.913], [5.549, 9.514, 9.328], [0.432, 9.717, 3.24], [8.729, 3.914, 0.114], [9.295, 4.338, 6.169], [8.178, 0.412, 5.468], [3.67, 7.437, 10.476], [8.183, 9.638, 2.549], [1.733, 1.378, 4.048], [8.261, 3.71, 3.142], [1.992, 0.939, 0.299], [1.947, 8.096, 1.66], [5.751, 4.514, 3.722], [2.302, 3.012, 6.166], [6.372, 7.333, 3.982], [6.196, 8.27, 1.238], [8.592, 8.175, 7.795], [8.527, 6.971, 10.494], [2.441, 2.124, 9.004], [3.444, 5.893, 5.288], [10.716, 3.447, 4.319], [2.087, 5.468, 0.656], [9.28, 9.454, 10.642], [1.883, 8.355, 5.39], [6.027, 2.957, 1.258], [10.026, 5.874, 8.423], [10.379, 10.632, 8.37], [0.526, 7.194, 10.609], [6.615, 2.493, 9.904], [10.402, 5.062, 1.931]], "Zr": [[9.763, 10.231, 3.916], [9.868, 7.782, 9.22], [8.687, 2.413, 4.913], [0.455, 6.568, 1.574], [8.494, 9.901, 6.814], [4.081, 3.996, 4.889], [6.017, 0.763, 5.505], [4.063, 8.186, 1.384], [2.686, 1.849, 2.018], [1.987, 9.262, 7.247], [6.289, 3.176, 7.948], [0.268, 3.546, 6.233], [2.968, 3.781, 8.162], [8.278, 8.119, 0.992]]}}, "structure_relaxed_by_dft": {"cubic_cell_side_angstrom": 11.113, "positions_angstrom": {"Al": [[0.221, 2.088, 3.444], [6.082, 10.74, 8.274], [5.042, 2.736, 10.831], [8.771, 4.757, 7.816], [7.054, 8.94, 3.803], [8.316, 2.643, 10.162], [1.735, 8.542, 3.489], [3.904, 9.08, 9.631], [6.083, 6.065, 2.824], [9.173, 10.937, 9.63], [0.664, 5.947, 7.937], [3.382, 4.718, 1.609], [2.184, 6.537, 10.327], [2.98, 0.735, 9.977], [1.88, 6.585, 5.182], [8.758, 4.596, 1.675], [2.721, 1.182, 5.538], [4.143, 10.338, 3.864], [6.578, 3.142, 2.874], [11.017, 0.314, 6.915]], "Ba": [[5.53, 7.256, 6.627], [6.156, 0.073, 1.152], [0.323, 3.091, 10.655], [6.212, 5.874, 10.394], [9.536, 6.201, 4.45], [0.696, 9.972, 0.498]], "O": [[2.277, 5.729, 8.79], [3.914, 0.384, 2.578], [3.76, 10.792, 5.492], [8.423, 8.813, 4.939], [3.531, 8.803, 3.349], [0.715, 5.727, 6.152], [3.889, 9.728, 0.301], [1.626, 0.236, 6.734], [3.022, 3.862, 3.106], [7.055, 5.214, 7.939], [7.803, 10.96, 8.577], [0.715, 4.046, 8.127], [3.57, 8.362, 7.882], [2.561, 10.265, 9.219], [8.599, 3.176, 8.522], [4.652, 3.895, 9.439], [9.883, 1.091, 3.557], [4.618, 6.009, 1.755], [5.89, 10.22, 3.962], [4.356, 2.001, 5.003], [10.343, 1.822, 6.409], [5.526, 1.166, 7.575], [0.751, 2.441, 1.876], [0.636, 7.847, 8.009], [7.033, 2.682, 6.086], [10.406, 10.147, 5.859], [7.602, 5.995, 1.852], [6.845, 1.679, 3.741], [4.59, 1.074, 10.506], [9.31, 1.251, 10.579], [6.396, 9.976, 6.65], [3.537, 3.246, 0.668], [1.088, 6.777, 3.603], [9.998, 7.789, 1.91], [4.643, 4.044, 6.917], [5.557, 9.502, 9.326], [0.434, 9.726, 3.255], [8.737, 3.915, 0.116], [9.3, 4.336, 6.179], [8.174, 0.406, 5.458], [3.674, 7.435, 10.476], [8.178, 9.641, 2.547], [1.733, 1.385, 4.04], [8.259, 3.713, 3.139], [1.986, 0.929, 0.301], [1.936, 8.105, 1.659], [5.756, 4.522, 3.72], [2.298, 3.003, 6.166], [6.368, 7.328, 3.987], [6.195, 8.275, 1.267], [8.595, 8.163, 7.78], [8.525, 6.966, 10.488], [2.451, 2.115, 9.004], [3.446, 5.89, 5.294], [10.72, 3.455, 4.318], [2.083, 5.473, 0.656], [9.274, 9.449, 10.629], [1.886, 8.355, 5.389], [6.012, 2.966, 1.261], [10.03, 5.868, 8.433], [10.379, 10.628, 8.37], [0.523, 7.194, 10.603], [6.616, 2.495, 9.907], [10.393, 5.075, 1.961]], "Zr": [[9.754, 10.24, 3.913], [9.872, 7.785, 9.218], [8.684, 2.415, 4.906], [0.455, 6.571, 1.573], [8.488, 9.894, 6.804], [4.086, 4.0, 4.887], [6.017, 0.761, 5.501], [4.064, 8.188, 1.387], [2.691, 1.855, 2.012], [1.993, 9.266, 7.252], [6.287, 3.17, 7.944], [0.258, 3.547, 6.231], [2.967, 3.773, 8.162], [8.274, 8.118, 0.986]]}}, "run_times": ["melt and quench on the learned potential PET-MAD-S 1.6 (with VASP's single points, to correct its pressure), 6 runs (104 atoms): 6,715 to 6,914 s each on 4 vCPUs (AMD EPYC).", "r²SCAN+rVV10 relaxation in VASP, 6 runs (104 atoms): 460 to 1,580 s each on 16 vCPUs (AMD EPYC).", "r²SCAN response to a field in VASP, 4 runs (104 atoms): 1,647 to 6,698 s each on 16 vCPUs (AMD EPYC).", "r²SCAN+rVV10 force constants in VASP, 4 runs (104 atoms): 618 to 877 s each on 16 vCPUs (AMD EPYC).", "r²SCAN+rVV10 elastic constants in VASP, 6 runs (104 atoms): 766 to 1,425 s each on 16 vCPUs (AMD EPYC, Intel Xeon).", "HSE06 levels in VASP, 4 runs (104 atoms): 321 to 384 s each on 16 vCPUs (AMD EPYC).", "r²SCAN optical spectrum in VASP, 4 runs (104 atoms): 806 to 1,556 s each on 16 vCPUs (AMD EPYC, Intel Xeon)."]}